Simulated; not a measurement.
{"formula": "Na3Mg2NpSe6", "space_group": "C2/m", "property": "altermagnetism and spin splitting", "method": {"name": "r²SCAN", "program": "dft", "known_error": "Its classing of a given order agreed with a second analysis for all 137 antiferromagnets in our tests, so it is as sure as the calculated order and structure."}, "notes": ["These values belong to the calculated collinear order, which may well not be the real one, and another order would have others.", "The values leave out spin–orbit coupling.", "The remaining notes are on the crystal's structure and ground state.", "A partly filled 5f shell has several states in r²SCAN, and a calculation can end in one that is up to 0.1 eV per atom above the lowest, with another gap and another ranking of the magnetic orders.", "The moments on neptunium are the spins alone, without the orbital moment, which opposes the spin and is usually as large or larger. The real moments on neptunium, and their order, may be quite different, or they may vanish.", "r²SCAN puts the filled 5f levels of neptunium too high and the empty ones too low, so the real gap may be much wider than r²SCAN's.", "r²SCAN can choose the wrong magnetic order, or give one to a crystal that really has none."], "structure": {"cell": {"a": 6.878, "b": 11.912, "c": 7.313, "beta": 108.26}, "sites": [["Na", "2a", 0, 0, 0], ["Na", "4g", 0, 0.3335, 0], ["Mg", "4h", 0, 0.1667, 0.5], ["Np", "2d", 0, 0.5, 0.5], ["Se", "4i", 0.2415, 0, 0.7228], ["Se", "8j", 0.2409, 0.3335, 0.7237]], "relaxed_in": "r²SCAN", "starting_structure": "a calculated one from the Alexandria database"}, "values": {"is_altermagnet": false, "largest_spin_moment_within_a_sphere_μB": 2.65}, "ground_state": {"method": "r²SCAN", "program": "dft", "energy_above_hull_meV_per_atom": 32, "magnetic_order": "antiferromagnetic"}, "notes_on_the_results": {"notes": ["In the calculated order, spins are opposed in 2/3 of the Np–Np pairs at 6.88 Å and in none at 7.31 Å. The real crystal's pattern can be another.", "It isn't an altermagnet, since a translation takes one spin's atoms to the other's, which makes the two spins' bands the same at every k-point. None of the orders that were searched is one."]}}